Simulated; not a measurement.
{"formula": "Sr2Pd3CuZn4", "space_group": "P-4m2", "property": "optical response and colour of a metal", "method": {"name": "r²SCAN", "program": "dft", "known_error": "In our tests on 21 metals, its reflectance near 633 nm missed the measured one by 4 percentage points in the median, but by 19 to 28 in copper, TiN and AuAl₂, and in an earlier test by 38 in VN."}, "notes": ["The spectrum is that of independent particles, without local fields or spin–orbit coupling. The free electrons' damping isn't calculated, but taken as 0.1 eV. The transitions between bands are smeared by 0.1 eV, and their lifetimes, which would smooth peaks and dips, are left out.", "A reflectance is a flat surface's at normal incidence, and the colour is that of its mirror reflection in daylight. They and ε are means over polarisations. The film is free-standing and has that mean ε, and the sunlight is AM1.5G. The sphere is far smaller than the wavelength, and a value for a range is a mean over photon energy.", "The lowest plasmon is taken as the first energy at which ε₁ rises through zero with an ε₂ under 2, or under 5 if that zero is sharp. The strongest peak of energy loss can lie far higher. Over 8 eV ε₁ often grazes zero, so the plasmon can be many eV wide, and another zero could have counted. Its energy hasn't been tested against measurement."], "structure": {"cell": {"a": 4.381, "c": 10.168}, "sites": [["Sr", "2g", 0, 0.5, 0.2456], ["Pd", "1a", 0, 0, 0], ["Pd", "2g", 0, 0.5, 0.628], ["Cu", "1b", 0.5, 0.5, 0], ["Zn", "1c", 0.5, 0.5, 0.5], ["Zn", "1d", 0, 0, 0.5], ["Zn", "2g", 0, 0.5, 0.8785]], "relaxed_in": "r²SCAN", "starting_structure": "a calculated one from the Alexandria database"}, "values": {"unscreened_plasma_energy_of_free_electrons_eV": 4.79, "least_unscreened_plasma_energy_over_polarisations_eV": 3.27, "polarisation_of_plasmon_and_onset": "across c", "lowest_plasmon_eV": 10.66, "interband_onset_eV": null, "reflectance_percent": {"450 nm": 55, "550 nm": 70, "633 nm": 72, "650 nm": 73}, "permittivity_at_633_nm": {"ε1": -13, "ε2": 12}, "interband_ε2": {"0.5 eV": 56, "0.75 eV": 61, "1 eV": 44, "1.25 eV": 24, "1.5 eV": 23, "2 eV": 11, "3 eV": 6.3, "5 eV": 3.2}, "plasmonic_quality_−ε1/ε2_at_633_nm": 1.1, "colour_CIELAB": {"L*": 86, "a*": -2, "b*": 12, "C*": 12}, "sunlight_absorbed_by_an_opaque_piece_percent": 29, "daylight_through_a_10_nm_film_percent": 37, "width_of_hyperbolic_range_eV": 0.0, "absorption_of_a_small_sphere_in_water_um2_per_um3": {"400 to 700 nm": 29, "700 to 1350 nm": 3.9}, "mean_interband_ε2_from_800_to_2500_nm": 41}, "ground_state": {"method": "r²SCAN", "program": "dft", "energy_above_hull_meV_per_atom": 38, "magnetic_order": "none"}, "notes_on_the_results": {"notes": ["The free electrons' plasma energy is 4.79 eV (5.4 across c and 3.3 along c). The plasmon is given for light polarised across c, where the crystal conducts best. That polarisation's ε₁ first rises through zero at 6.52 eV, but with an ε₂ of 2.2 that is too damped to count as a plasmon. With such a loss a zero counts only if its width is under a fifth of its energy, and this one's width is 3.46 eV. The lowest zero that is sharp, or has little loss, is the plasmon at 10.66 eV. By axis, the lowest plasmons are: none under 8 eV (a zero at 6.52 eV is too damped) across c and 6.52 eV (a zero at 0.50 eV is too damped) along c.", "For light polarised across c, the ε₂ of the transitions between bands is already over 1 at 0.3 eV, the lowest energy that is looked at, so no onset is given. A clear window, in which it stays under 1 just above the plasmon, is looked for only where the plasmon lies under 5 eV.", "The absorption of a small sphere of it in water has no strong, clear peak between 0.5 and 5 eV, but rises to 123 μm² per μm³ by 5 eV. The sphere's plasmon needs ε₁ near −3.5 and a small ε₂.", "From 0.51 eV to 0.81 eV, ε₁ is negative for one polarisation and positive for another. But to count as hyperbolic it has to be larger in size than ε₂ in both, and no such range is 0.05 eV wide. Within that stretch it comes nearest at 0.64 eV, where ε is −66 + 60i across c and 31 + 71i along c."]}, "run_times": {"this_property": ["r²SCAN single point with independent-particle optics (10 atoms, 294 k-points, 147-point k-mesh for the optics, 155 bands, k·p interpolation between the k-points): 2.3 min on 4 vCPUs (AMD EPYC)."]}}